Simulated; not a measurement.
{"material": "amorphous Y₂O₃", "defect": "Nb in place of Y", "method": "These results are calculated by density functional theory, in the hybrid HSE06 unless a key names another functional. The film is modelled by 6 periodic cells, with no surface, which were chosen from 12 for a low energy and a wide gap. First the learned potential PET-MAD-S 1.6 quenched them from the melt at about 600 K/ps, with springs to keep hot anions from pairing. r²SCAN then aged each by keeping whichever of over 100 local disturbances lowered it, and r²SCAN+rVV10 relaxed it to zero stress. Plain r²SCAN then relaxed its atoms once more. Each site is a random Y atom of a cell. The film only relaxes about the defect, and isn't melted or annealed with it, so an impurity that was there during growth may be bonded otherwise. Our plane-wave PAW DFT code relaxed each charge at fixed volume and spin, first in r²SCAN (500 eV) from distorted starts and from the neighbouring charges' structures, and then in HSE06 (450 eV) from the best of those, at the k-point (¼, ¼, ¼), with Γ too for the band edges. Spin–orbit coupling and zero-point motion are left out. Charged cells have Kumagai and Oba's correction, and vertical levels that of Gake et al., both in our own code, with the film's dielectric constants from perturbation theory in r²SCAN, at Γ in one to three of its cells.", "known_error": "In our tests, mostly on vacancies, H and main-group guests in oxides and nitrides, a site's thermodynamic level in HSE06 moved by 0.05 eV in VASP at the same structures (root mean square), by 0.2 in a cell four times as large, and by 0.2 with 60% more starts, which moved a mean of six sites by 0.1. Most hardly moved, and a few by 1 eV or more. Those starts moved HSE06's vertical levels by 0.4 eV, and formation energies in both HSE06 and r²SCAN by 0.2, apart from two sites in Si₃N₄. Where we compared them, HSE06's gaps of such cells lay from about 1.5 eV under measured ones (SiO₂ and AlN) to about 1 over (Nb₂O₅), so whether a level near an edge is in a real film's gap isn't settled.", "check_against_measurements": "In HSE06, eleven vertical levels in amorphous oxides were 0.9 eV from measured absorption, photoemission and detrapping energies (root mean square), which misses our bar of 0.6, though an absorption also has the attraction that these leave out. The error in a change was 1.2 eV, against 2.1 for predicting none. HSE06's thermodynamic levels in two silicate glasses failed against redox potentials in melts: under 80% of pairs were in order, and changes were worse than predicting none. A melt compensates each charge and these cells don't, and the errors follow the defect's charge, by about 1 eV for each unit.", "definitions": "A level is the Fermi level at which two relaxed charges are equal in energy, whatever barrier lies between them. A vertical level keeps the atoms of its first charge, and has no attraction between electron and hole. Each method's edges are its own highest filled and lowest empty levels of the same cell with nothing added. They can be tail states, and they and the film's own traps can lie on the miscoordinated atoms that a fast quench leaves. U is the level at which a charge gains an electron less that at which it loses one. It is given only at sites where every carrier is on or beside the defect, and the spin on the Nb changes in both steps with no bond between anions made or broken, so its mean needn't be the difference of the mean levels. A carrier counts as spread if under about half of it lies in a sphere of 15 atoms' volume. So small a cell can't hold a shallow, hydrogen-like state. A state with no unpaired electron is spin-restricted. Each method has its own state of each charge, which is the lowest that it found, except that one with a spread carrier has to be 0.7 eV lower to count, and one with a carrier trapped elsewhere 0.5 eV. Charges that weren't tried can be lower, as the film itself can trap further carriers. A bond is any contact within 0.45 Å of the covalent radii's sum that no third atom bridges at over 80°. Formation energies have the Fermi level at the method's own valence edge, and exchange atoms with bcc Nb and hcp Y. They leave out what the glass itself gained, where undoing the defect shows a gain. If the Nb held all the change, its formal valence would be the charge plus 3.", "charges_tried": ["+2", "+1", "0", "−1"], "sites": 6, "levels": [{"charges": "+2/+1", "above_valence_edge_in_hse06_ev": {"mean": 3.65, "standard_deviation": 0.25, "sites": 6}, "below_conduction_edge_in_hse06_ev": {"mean": 1.54, "standard_deviation": 0.18, "sites": 6}, "above_valence_edge_by_site_in_hse06_ev": [3.95, 3.42, 3.9, 3.46, 3.42, 3.78], "above_valence_edge_in_r2scan_ev": {"mean": 2.97, "standard_deviation": 0.25, "sites": 6}}, {"charges": "+1/0", "above_valence_edge_in_hse06_ev": {"mean": 4.35, "standard_deviation": 0.27, "sites": 6}, "below_conduction_edge_in_hse06_ev": {"mean": 0.85, "standard_deviation": 0.26, "sites": 6}, "above_valence_edge_by_site_in_hse06_ev": [4.43, 3.91, 4.71, 4.49, 4.24, 4.3], "above_valence_edge_in_r2scan_ev": {"mean": 3.55, "standard_deviation": 0.26, "sites": 6}}, {"charges": "0/−1", "above_valence_edge_in_hse06_ev": {"mean": 4.55, "standard_deviation": 0.2, "sites": 6}, "below_conduction_edge_in_hse06_ev": {"mean": 0.65, "standard_deviation": 0.24, "sites": 6}, "above_valence_edge_by_site_in_hse06_ev": [4.75, 4.31, 4.54, 4.31, 4.74, 4.62], "above_valence_edge_in_r2scan_ev": {"mean": 3.67, "standard_deviation": 0.3, "sites": 6}}, {"charges": "+1/−1", "above_valence_edge_in_hse06_ev": {"mean": 4.45, "standard_deviation": 0.19, "sites": 6}, "below_conduction_edge_in_hse06_ev": {"mean": 0.75, "standard_deviation": 0.2, "sites": 6}, "above_valence_edge_by_site_in_hse06_ev": [4.59, 4.11, 4.63, 4.4, 4.49, 4.46], "above_valence_edge_in_r2scan_ev": {"mean": 3.61, "standard_deviation": 0.23, "sites": 6}}], "vertical_levels": [{"from_charge": "+2", "to_charge": "+1", "above_valence_edge_in_hse06_ev": {"mean": 4.89, "standard_deviation": 0.26, "sites": 6}, "below_conduction_edge_in_hse06_ev": {"mean": 0.31, "standard_deviation": 0.18, "sites": 6}, "above_valence_edge_by_site_in_hse06_ev": [5.31, 4.62, 5.05, 4.72, 4.7, 4.94]}, {"from_charge": "+1", "to_charge": "+2", "above_valence_edge_in_hse06_ev": {"mean": 2.41, "standard_deviation": 0.24, "sites": 6}, "below_conduction_edge_in_hse06_ev": {"mean": 2.78, "standard_deviation": 0.2, "sites": 6}, "above_valence_edge_by_site_in_hse06_ev": [2.56, 2.23, 2.71, 2.19, 2.19, 2.6]}, {"from_charge": "+1", "to_charge": "0", "above_valence_edge_in_hse06_ev": {"mean": 5.42, "standard_deviation": 0.28, "sites": 3}, "below_conduction_edge_in_hse06_ev": {"mean": -0.16, "standard_deviation": 0.23, "sites": 3}, "above_valence_edge_by_site_in_hse06_ev": [5.67, 5.11, null, 5.47, null, null], "notes_on_hse06": ["At 2 of the 6 sites it lies within the conduction band.", "At 3 of the 6 sites there is no value, as a carrier lay away from the defect, the orbital nearest the gap wasn't the defect's, the changed state wasn't found on it, or a calculation failed. The mean leaves such sites out."]}, {"from_charge": "0", "to_charge": "+1", "above_valence_edge_in_hse06_ev": {"mean": 3.0, "standard_deviation": 0.18, "sites": 6}, "below_conduction_edge_in_hse06_ev": {"mean": 2.19, "standard_deviation": 0.24, "sites": 6}, "above_valence_edge_by_site_in_hse06_ev": [2.94, 2.73, 3.3, 2.97, 3.06, 3.03]}, {"from_charge": "−1", "to_charge": "0", "above_valence_edge_in_hse06_ev": {"mean": 3.35, "standard_deviation": 0.19, "sites": 6}, "below_conduction_edge_in_hse06_ev": {"mean": 1.85, "standard_deviation": 0.22, "sites": 6}, "above_valence_edge_by_site_in_hse06_ev": [3.49, 3.08, 3.52, 3.13, 3.49, 3.37]}], "u_by_charge_in_hse06_ev": {"+1": {"mean": 0.69, "standard_deviation": 0.23, "sites": 6}, "0": {"mean": 0.2, "standard_deviation": 0.29, "sites": 6}}, "states_in_hse06": [{"charge": "+2", "sites_where_it_is_the_lowest_of_the_charges_tried_somewhere_in_the_gap": 6, "sites_by_unpaired_electrons": {"0": 6}, "bonds_of_the_added_Nb": {"O": {"mean_number": 5.5, "mean_length_angstrom": 1.99}}, "formation_energy_in_r2scan_ev": {"mean": -2.4, "standard_deviation": 0.33, "sites": 6}}, {"charge": "+1", "sites_by_where_its_carriers_lie": {"on or beside the defect": 6}, "sites_where_it_is_the_lowest_of_the_charges_tried_somewhere_in_the_gap": 6, "sites_by_unpaired_electrons": {"1": 6}, "sites_by_element_with_most_spin": {"Nb": 6}, "spin_on_the_added_Nb_where_the_state_has_unpaired_electrons": {"mean": 0.75, "standard_deviation": 0.03, "sites": 6}, "bonds_of_the_added_Nb": {"O": {"mean_number": 5.3, "mean_length_angstrom": 2.05}}, "formation_energy_in_r2scan_ev": {"mean": 0.57, "standard_deviation": 0.33, "sites": 6}}, {"charge": "0", "sites_by_where_its_carriers_lie": {"on or beside the defect": 6}, "sites_where_it_is_the_lowest_of_the_charges_tried_somewhere_in_the_gap": 4, "sites_by_unpaired_electrons": {"2": 6}, "sites_by_element_with_most_spin": {"Nb": 6}, "spin_on_the_added_Nb_where_the_state_has_unpaired_electrons": {"mean": 1.41, "standard_deviation": 0.08, "sites": 6}, "bonds_of_the_added_Nb": {"O": {"mean_number": 5.2, "mean_length_angstrom": 2.12}}, "formation_energy_in_r2scan_ev": {"mean": 4.12, "standard_deviation": 0.43, "sites": 6}}, {"charge": "−1", "sites_by_where_its_carriers_lie": {"on or beside the defect": 6}, "sites_where_it_is_the_lowest_of_the_charges_tried_somewhere_in_the_gap": 6, "sites_by_unpaired_electrons": {"1": 5, "3": 1}, "sites_by_element_with_most_spin": {"Nb": 6}, "spin_on_the_added_Nb_where_the_state_has_unpaired_electrons": {"mean": 1.03, "standard_deviation": 0.58, "sites": 6}, "bonds_of_the_added_Nb": {"O": {"mean_number": 4.7, "mean_length_angstrom": 2.12}, "Y": {"mean_number": 0.2, "mean_length_angstrom": 3.35}}, "formation_energy_in_r2scan_ev": {"mean": 7.79, "standard_deviation": 0.7, "sites": 6}}], "film": {"cells": 6, "atoms_in_a_cell": {"O": 63, "Y": 42}, "atoms_of_all_its_cells_by_number_of_bonds_in_r2scan": {"O": {"3": 35, "4": 296, "5": 45, "6": 2}, "Y": {"5": 39, "6": 160, "7": 53}}, "density_in_r2scan_rvv10_g_per_cm3": 5.09, "static_dielectric_constant_in_r2scan": 17.94, "electronic_dielectric_constant_in_r2scan": 3.91, "gap_in_hse06_ev": 5.2, "gap_in_r2scan_ev": 4.19, "cells_found_to_trap_one_hole_stably_with_nothing_added_in_hse06": "6 of 6", "level_of_that_hole_above_valence_edge_in_hse06_ev": {"mean": 0.88, "standard_deviation": 0.12, "sites": 6}, "cells_found_to_trap_one_electron_stably_with_nothing_added_in_hse06": "6 of 6", "level_of_that_electron_above_valence_edge_in_hse06_ev": {"mean": 4.74, "standard_deviation": 0.13, "sites": 6}}, "run_times": ["a batch of r²SCAN relaxations in our DFT code, 128 runs (105 atoms): 16 to 1,718 s each on 16 vCPUs (AMD EPYC).", "a batch of r²SCAN single points in our DFT code, 6 runs (105 atoms): 10 to 14 s each on 16 vCPUs (AMD EPYC).", "a batch of HSE06 relaxations in our DFT code, 39 runs (105 atoms): 78 to 2,631 s each on 16 vCPUs (AMD EPYC, Intel Xeon).", "a batch of HSE06 single points in our DFT code, 12 runs (105 atoms): 34 to 1,570 s each on 16 vCPUs (AMD EPYC)."]}